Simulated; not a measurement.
{"formula": "TaNbNiP", "space_group": "P2_1/m", "property": "orbital make-up of the electronic states", "method": {"name": "r²SCAN, with Löwdin's projections of the states", "program": "our DFT code", "known_error": "In our tests on 61 crystals, our DFT code and VASP agreed within 0.05 eV on a centre and 1 point on a share nine times in ten, but another choice of orbitals often changes a share by 10 to 60% of itself, and typically moves a centre by 0.1 eV, or by 0.3 for an early metal's d and 0.7 for a metal's p."}, "notes": ["Our DFT code projects the states on free atoms' orbitals, made orthogonal by Löwdin's method, and our own script averages over energy, so counts and shares are approximate.", "A shell's centre is the mean energy of the middle 80% of its filled states, over all its element's atoms, and its marks are the means around their 10% and 90% points. Its count includes its share of the bonds, so a formally empty shell has one too.", "Energies are from the Fermi level, and states are counted down to −12 eV, or −17 for Ta 5d, Nb 4d and P 3p. A shell may have gaps between its marks, so its centre is a mean and needn't be a level. Weight in a distant band can pull a mark far out, and the centre too.", "Densities of states are of both spins, and are converged to about 5%, except beside narrow peaks and in dips. Those at the Fermi level are averaged over about 0.1 eV, so beside a steep edge they take in its tail.", "The rest of the states lies in shells that aren't named, such as most elements' outer s, or in no orbital, as between the atoms. Most metals' empty p shells aren't projected on, so their neighbours' counts and shares take in part of that weight.", "These states are calculated without spin–orbit coupling, which would split Ta 5d."], "values": {"filled_shells": {"Ta 5d": {"electrons_per_atom": 4.1, "centre_eV": -2.94, "lower_mark_eV": -7.0, "upper_mark_eV": -0.7}, "Nb 4d": {"electrons_per_atom": 4.4, "centre_eV": -2.57, "lower_mark_eV": -6.2, "upper_mark_eV": -0.5}, "Ni 3d": {"electrons_per_atom": 8.7, "centre_eV": -2.69, "lower_mark_eV": -4.5, "upper_mark_eV": -1.0}, "P 3p": {"electrons_per_atom": 3.7, "centre_eV": -5.39, "lower_mark_eV": -7.3, "upper_mark_eV": -1.9}}, "states_at_the_fermi_level_per_eV_per_atom": 0.49, "mean_states_per_eV_per_atom_in_ranges_from_the_fermi_level": {"−1.5 to 0 eV": 0.74, "−0.3 to 0 eV": 0.49, "0 to 0.3 eV": 0.5, "0 to 1.5 eV": 0.44}, "shares_at_the_fermi_level_percent": {"Nb 4d": 39, "Ni 3d": 27, "Ta 5d": 25, "P 3p": 3, "the rest": 6}, "states_at_the_fermi_level_per_eV_per_atom_of_its_element": {"Ta 5d": 0.49, "Nb 4d": 0.75, "Ni 3d": 0.53, "P 3p": 0.063}}, "structure": {"cell": {"a": 5.005, "b": 3.493, "c": 6.991, "beta": 110.14}, "sites": [["Ta", "2e", 0.1908, 0.25, 0.4244], ["Nb", "2e", 0.1971, 0.25, 0.9236], ["Ni", "2e", 0.6374, 0.25, 0.7795], ["P", "2e", 0.6412, 0.25, 0.284]], "relaxed_in": "r²SCAN", "starting_structure": "a calculated one from the Open Quantum Materials Database"}, "ground_state": {"method": "r²SCAN", "program": "our DFT code", "energy_above_hull_meV_per_atom": 37, "magnetic_order": "none"}, "notes_on_the_results": {"notes": ["Within 1.5 eV of the Fermi level the density of states, per eV and atom and averaged over about 0.1 eV, is highest (1.12) at −1.30 eV. Within 1.5 eV of the Fermi level it is lowest (0.29) at +0.65 eV."]}, "run_times": {"this_property": ["Our DFT code, r²SCAN single point with density of states (8 atoms, 480 k-points, 2,660-point k-mesh for the density of states): 32 s on 16 vCPUs (AMD EPYC)."]}}